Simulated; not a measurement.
{"formula": "CsNO3", "space_group": "Pmmn", "property": "electric field gradients and quadrupole couplings", "method": {"name": "r²SCAN", "program": "dft", "known_error": "In our tests on 74 crystals, 83 quadrupole couplings of various elements lay typically 10% from the measured ones, and within 25% four times in five, though small ones can be far off."}, "notes": ["The gradients are for atoms at rest. Vzz is the tensor's principal value of largest size. A coupling is the size of eQVzz/h, for the isotope's tabulated quadrupole moment Q (Stone, IAEA, INDC(NDS)-0833, 2021). A site's number counts its element's sites in the structure's order.", "The remaining notes are on the crystal's structure and ground state.", "The gap in r²SCAN is typically 20 to 30% too narrow, by our tests."], "caution": "Some of these results are doubtful; see the notes after them.", "values": {"sites": {"Cs": {"Vzz_1e21_V_per_m2": -4.84, "asymmetry": 0.76, "isotope": "133Cs", "quadrupole_coupling_size_MHz": 0.402, "highest_NQR_line_MHz": 0.081}, "N": {"Vzz_1e21_V_per_m2": -0.21, "asymmetry": 0.05, "Vzz_axis": "along a", "isotope": "14N", "quadrupole_coupling_size_MHz": 0.105, "highest_NQR_line_MHz": 0.08}, "O1": {"Vzz_1e21_V_per_m2": 21.7, "asymmetry": 0.85, "isotope": "17O", "quadrupole_coupling_size_MHz": 13.4, "highest_NQR_line_MHz": 3.64}, "O2": {"Vzz_1e21_V_per_m2": 21.6, "asymmetry": 0.89, "isotope": "17O", "quadrupole_coupling_size_MHz": 13.4, "highest_NQR_line_MHz": 3.6}}}, "structure": {"origin_choice": 2, "cell": {"a": 5.591, "b": 6.173, "c": 5.087}, "sites": [["Cs", "2a", 0.25, 0.25, 0.0991], ["N", "2b", 0.25, 0.75, 0.4921], ["O", "2b", 0.25, 0.75, 0.245], ["O", "4e", 0.25, 0.5741, 0.6153]], "relaxed_in": "r²SCAN", "starting_structure": "a calculated one from the Materials Project"}, "ground_state": {"method": "r²SCAN", "program": "dft", "energy_above_hull_meV_per_atom": 0, "magnetic_order": "none"}, "notes_on_the_results": {"notes": ["By Löwdin's projections, N's p orbital along the axis of Vzz holds 1.16 electrons, and the two across it 0.99 each on average. These counts move charge from anions to cations, so they compare only between sites with like neighbours, and to about 0.03 electron. In our tests an imbalance of under 0.2 electron followed the gradient poorly.", "Where the asymmetry is near 1, Vzz's sign and axis say little."]}, "run_times": {"this_property": ["r²SCAN single point with electric field gradients (10 atoms, 240 k-points): 9 s on 4 vCPUs (AMD EPYC).", "r²SCAN single point (10 atoms, 240 k-points): 12 s on 4 vCPUs (AMD EPYC).", "Together these used 84 vCPU-seconds."]}}